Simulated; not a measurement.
{"formula": "MgCrF4", "space_group": "C2/c", "property": "magnetic ground state among collinear orders", "method": {"name": "r²SCAN+U (U = 1 eV on Cr)", "program": "dft", "known_error": "On oxides and halides with a U in our tests, it told rightly whether a magnet has a net moment or is an antiferromagnet in 158 of 184, missed measured ordered moments by 0.3 μB on average, and gave an order to 10 of 11 that really have none. Its competing phases and elements may have used one too. Put on one zero, their energies agreed within 0.13 meV per atom in nine of ten, but about one magnetic run in fifty ended in another state."}, "notes": ["The moments are spins alone, and a site's is that within a sphere whose radius is about 0.4 of its atom's shortest bond.", "In our tests on five chlorides and bromides, the gap in r²SCAN with a U was up to 1.5 eV too narrow. We have tested no fluoride, whose gap may be several eV too narrow."], "caution": "Some of these results are doubtful; see the notes after them.", "structure": {"cell": {"a": 11.004, "b": 5.626, "c": 4.952, "beta": 112.22}, "sites": [["Mg", "4e", 0, 0.1778, 0.25], ["Cr", "4c", 0.25, 0.25, 0], ["F", "8f", 0.1031, 0.1044, 0.6683], ["F", "8f", 0.1324, 0.3711, 0.1885]], "relaxed_in": "r²SCAN+U (U = 1 eV on Cr)", "starting_structure": "a calculated one from the Alexandria database"}, "values": {"magnetic_order": "ferromagnetic", "kind_of_order_is_decided_in_this_method": false, "net_moment_μB_per_formula_unit": 4.0, "magnetisation_T": 0.66, "site_moments_μB": {"Cr": 3.11}, "list_of_orders": [{"order": "parallel spins", "energy_meV_per_magnetic_atom": 0}, {"order": "spins opposed in none of the Cr–Cr pairs at 3.75 Å, all at 5.11 Å and all at 6.18 Å", "energy_meV_per_magnetic_atom": 0.1}, {"order": "spins opposed in half of the Cr–Cr pairs at 3.75 Å, half at 5.11 Å and none at 6.18 Å", "energy_meV_per_magnetic_atom": 0.8}, {"order": "spins opposed in half of the Cr–Cr pairs at 3.75 Å, half at 5.11 Å and all at 6.18 Å", "energy_meV_per_magnetic_atom": 0.8}, {"order": "spins opposed in all of the Cr–Cr pairs at 3.75 Å, all at 5.11 Å and none at 6.18 Å", "energy_meV_per_magnetic_atom": 1.6}]}, "ground_state": {"method": "r²SCAN+U", "program": "dft", "energy_above_hull_meV_per_atom": 40}, "notes_on_the_results": {"notes": ["By their coarse meshes of k-points, the list's energies can be several meV off.", "Learned potentials relaxed some other structures of this formula and put them higher, and DFT didn't calculate them, so one may still be lower.", "The lowest calculated mixture of competing phases rests on the fitted energy of Cr, with which that metal's compounds are usually off by 0.1 eV for each of its atoms, and seldom by over 0.3. Alloys and other metal-rich compounds of Cr are left out in r²SCAN+U, and one of them might lower the mixture.", "The magnetic order is undecided, since the lowest states are too close to rank with confidence. One of them has opposed spins and no net moment, and the values are for another.", "This is the lowest state found from nine collinear starts. The list's distances and energies, per Cr, are from rougher runs with fewer k-points, on the structure relaxed from parallel spins. With the full k-points, and relaxed only where that promised a gain, the best other state lies 0.1 meV per Cr higher. The gap depends on the order: in r²SCAN+U and on the same k-points, another state, with opposed spins and no net moment, has a gap that is 0.11 eV wider. The list leaves out further states, from +0.9 up.", "The electrons with a U may settle in several states, and this is the lowest that a search found in this cell."]}}